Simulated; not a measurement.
{"formula": "ScAs", "space_group": "P6_3/mmc", "property": "plasma frequency and Fermi velocity", "method": {"name": "r²SCAN", "program": "The DFT code and BoltzTraP2 26.3.1", "known_error": "In our tests on 28 metals, its plasma frequencies missed the measured ones by 13% in the median and were mostly too high, most of all in the magnets Fe and FeSn, at 1.7 and 2.6 times the measured."}, "notes": ["BoltzTraP2 interpolated the bands from 198 irreducible k-points. The sums over the Fermi surface are at 300 K, without spin–orbit coupling. The plasma frequency is Drude's, unscreened. All electrons are taken to have one mean free path λ, which isn't calculated. Correlations that make electrons heavier are left out."], "values": {"plasma_frequency_eV": 2.02, "rms_fermi_velocity_1e5_m_per_s": 5.29, "resistivity_times_mean_free_path_1e-16_ohm_m2": 68.5, "lowest_plasma_frequency_eV": 1.66, "highest_plasma_frequency_eV": 2.17, "resistivity_times_mean_free_path_along_best_axis_1e-16_ohm_m2": 59.6, "resistivity_times_mean_free_path_along_worst_axis_1e-16_ohm_m2": 97.6}, "structure": {"cell": {"a": 3.847, "c": 6.591}, "sites": [["Sc", "2a", 0, 0, 0], ["As", "2c", "1/3", "2/3", 0.25]], "relaxed_in": "r²SCAN", "starting_structure": "a calculated one from the Alexandria database"}, "ground_state": {"method": "r²SCAN", "program": "dft", "energy_above_hull_meV_per_atom": 83, "magnetic_order": "none"}, "notes_on_the_results": {"notes": ["The plasma frequency is 2.17 eV in the ab plane and 1.66 along c, with a root mean square of 2.02. On their own k-mesh, these sums have 0.12 states per eV and atom at the Fermi level.", "The resistivity times λ is 59.6 × 10⁻¹⁶ Ω m² in the ab plane and 97.6 along c, with a harmonic mean of 68.5.", "The remaining notes are on the crystal's structure and ground state.", "The crystal lies 83 meV per atom above another structure of this formula, a measured one (COD 1527138) in space group Fm-3m."]}, "run_times": {"this_property": ["r²SCAN single point with band energies, 3 runs (4 atoms, 600 k-points): from 9 s (bands at 76 k-points) to 13 s (bands at 320 k-points) on 4 vCPUs (Intel Xeon), summing to 33 s.", "BoltzTraP2, band interpolation and Boltzmann transport, 2 runs (4 atoms, 4 bands): 6 s (76 irreducible k-points) and 6 s (198 irreducible k-points) on 4 vCPUs (AMD EPYC).", "Together these used 3.0 vCPU-minutes."]}}